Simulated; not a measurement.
{"formula": "SrGdAgSe2S", "space_group": "Cmcm", "property": "Bader charges", "method": {"name": "r²SCAN+rVV10, with Bader's analysis of the density", "program": "our DFT code", "known_error": "In our tests on over 100 crystals, our DFT code's and VASP's mean charges of an element differed by 0.01 e in the median, and by about 0.3 e at most, in perchlorates, where our DFT code's match a calculation with all the electrons."}, "notes": ["A Bader charge is not an oxidation state: in a salt it's usually smaller, and in an alloy it also counts how the atoms share the space.", "Our own script averages the atoms' charges, and gives any maximum of the density on a bond between two like atoms of a non-metal or metalloid to those atoms.", "The remaining notes are on the crystal's structure and ground state.", "The gap in r²SCAN+rVV10 is typically 20 to 30% too narrow, by our tests.", "r²SCAN+rVV10 can choose the wrong magnetic order, or give one to a crystal that really has none."], "values": {"mean_charges_e": {"Ag": 0.15, "Sr": 1.55, "Gd": 1.86, "Se": -1.18, "S": -1.2}, "mean_basin_volumes_Å3": {"Ag": 19.6, "Sr": 19.3, "Gd": 16.9, "Se": 32.5, "S": 26.1}}, "structure": {"cell": {"a": 4.16, "b": 13.578, "c": 10.404}, "sites": [["Ag", "4c", 0, 0.4757, 0.25], ["Sr", "4c", 0, 0.7429, 0.25], ["Gd", "4a", 0, 0, 0], ["Se", "8f", 0, 0.3554, 0.0556], ["S", "4c", 0, 0.0836, 0.25]], "relaxed_in": "r²SCAN+rVV10", "starting_structure": "a calculated one from the Open Quantum Materials Database"}, "ground_state": {"method": "r²SCAN+rVV10", "program": "our DFT code", "energy_above_hull_meV_per_atom": 7, "magnetic_order": "antiferromagnetic"}, "run_times": {"this_property": ["Our DFT code, r²SCAN+rVV10 single point with Bader charges (24 atoms, 72 k-points, spin-polarised): 2.2 min on 16 vCPUs (Intel Xeon)."]}}